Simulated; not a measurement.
{"formula": "Ba3CrS5", "space_group": "P6_3/mcm", "property": "orbital make-up of the electronic states", "method": {"name": "r²SCAN+rVV10, with Löwdin's projections of the states", "program": "our DFT code", "known_error": "In our tests on 61 crystals, our DFT code and VASP agreed within 0.05 eV on a centre and 1 point on a share nine times in ten, but another choice of orbitals often changes a share by 10 to 60% of itself, and typically moves a centre by 0.1 eV, or by 0.3 for an early metal's d and 0.7 for a metal's p."}, "notes": ["Our DFT code projects the states on free atoms' orbitals, made orthogonal by Löwdin's method, and our own script averages over energy, so counts and shares are approximate.", "A shell's centre is the mean energy of the middle 80% of its filled states, over all its element's atoms, and its marks are the means around their 10% and 90% points. Its count includes its share of the bonds, so a formally empty shell has one too.", "Energies are from the Fermi level, and states are counted down to −17 eV. A shell may have gaps between its marks, so its centre is a mean and needn't be a level. Weight in a distant band can pull a mark far out, and the centre too.", "Densities of states are of both spins, and are converged to about 5%, except beside narrow peaks and in dips. Those at the Fermi level are averaged over about 0.1 eV, so beside a steep edge they take in its tail.", "The rest of the states lies in shells that aren't named, such as most elements' outer s, or in no orbital, as between the atoms. Most metals' empty p shells aren't projected on, so their neighbours' counts and shares take in part of that weight.", "The empty d shell of Ba is projected on for the shares, and not for the counts.", "The d shell of Ba is wide enough to take in part of the neighbours' states, so its weight at the Fermi level can be too high.", "These states are calculated without spin–orbit coupling, which would split Ba 5p.", "The remaining notes are on the crystal's structure and ground state.", "Without a U, r²SCAN+rVV10 can turn an insulating sulfide or selenide with moments into a metal, as r²SCAN did GaV₄S₈ in our tests, though most such metals had no gap in HSE06 either.", "r²SCAN+rVV10 can give a metal moments that are too large, or that the real one lacks, and can choose the wrong order."], "structure": {"cell": {"a": 9.159, "c": 6.05}, "sites": [["Ba", "6g", 0.3827, 0, 0.25], ["Cr", "2b", 0, 0, 0], ["S", "4d", "1/3", "2/3", 0], ["S", "6g", 0.788, 0, 0.25]], "relaxed_in": "r²SCAN+rVV10", "starting_structure": "a calculated one from the Materials Project"}, "values": {"filled_shells": {"Ba 5p": {"electrons_per_atom": 6.0, "centre_eV": -13.05, "lower_mark_eV": -14.0, "upper_mark_eV": -11.8}, "Cr 3d": {"electrons_per_atom": 4.7, "centre_eV": -2.92, "lower_mark_eV": -5.6, "upper_mark_eV": -1.4}, "S 3p": {"electrons_per_atom": 5.1, "centre_eV": -2.79, "lower_mark_eV": -4.5, "upper_mark_eV": -1.4}}, "states_at_the_fermi_level_per_eV_per_atom": 0.065, "mean_states_per_eV_per_atom_in_ranges_from_the_fermi_level": {"−1.5 to 0 eV": 0.29, "−0.3 to 0 eV": 0.065, "0 to 0.3 eV": 0.067, "0 to 1.5 eV": 0.22}, "shares_at_the_fermi_level_percent": {"S 3p": 87, "Ba 5d": 7, "Cr 3d": 2, "the rest": 4}, "states_at_the_fermi_level_per_eV_per_atom_of_its_element": {"Ba 5d": 0.014, "Cr 3d": 0.009, "S 3p": 0.1}}, "ground_state": {"method": "r²SCAN+rVV10", "program": "our DFT code", "energy_above_hull_meV_per_atom": 48, "magnetic_order": "ferrimagnetic"}, "notes_on_the_results": {"notes": ["Within 1.5 eV of the Fermi level the density of states, per eV and atom and averaged over about 0.1 eV, is highest (1.37) at the lower end of that range. Within 1.5 eV of the Fermi level it is lowest (0.000) at the upper end of that range.", "The remaining notes are on the crystal's structure and ground state.", "The crystal's relaxation began in space group P6_3cm with 18 atoms in the primitive cell, and ended within 0.03 Å of the higher symmetry of space group P6_3/mcm."]}, "run_times": {"this_property": ["Our DFT code, r²SCAN+rVV10 single point with density of states, 4 runs (18 atoms, 891-point k-mesh for the density of states, spin-polarised): from 67 s (150 k-points) to 2.2 min (441 k-points) on 16 vCPUs (AMD EPYC), summing to 6.8 min.", "Of these, the runs added for the analysis of the shells (methods run: r²SCAN+rVV10) used 54 vCPU-minutes.", "Of these, the runs added for the analysis of the Fermi level (methods run: r²SCAN+rVV10) used 54 vCPU-minutes.", "A calculation may also rest on runs that weren't added for it."]}}